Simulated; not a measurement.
{"material": "AlN with Si on 12.5% of the cation sites and compensating vacancies on 4.17% of the cation sites, stress-free", "series": ["AlN with 6 X on cation sites and 2 cation vacancies, in a cell of 48 formula units, stress-free: the element X changes", "AlN with 3n Si on cation sites and n cation vacancies, in a cell of 48 formula units, stress-free: the number n changes", "Wurtzites with 6 Si on cation sites and 2 cation vacancies, in a cell of 48 formula units, stress-free: the host changes"], "method": "Plane-wave PAW DFT in our DFT code, with static nuclei, in a neutral periodic cell of 48 formula units, Al40Si6N48. Structures were searched with the learned potential PET-MAD, which also proposed the steps, and relaxed on r²SCAN+rVV10's forces at the k-point (¼, ¼, ¼). Values in r²SCAN, PBEsol and LDA are each relaxed again in that functional, on its own lattice, and HSE06's are single points on the r²SCAN+rVV10 structures. Energies, gaps and charges are taken on four k-points that include Γ, after a search for lower electronic states, which also tries spin in the main method, and in the others if the gap is narrow. A gap is between the last filled and the first empty level there, a defect's included. The smooth cutoff is centred at 570 eV, or 510 eV in HSE06. The cell's size and c/a are free, and it keeps its hexagonal or cubic shape. The cations are in one fixed quasi-random arrangement. Coordinations are Hoppe's effective ones, with their weighted bond lengths. PET-MAD tried each compensating vacancy or guest anion on each site in turn, separately in each stress-free phase. The layered structure is the wurtzite's own cell, relaxed with each column's mean buckling held at zero, so it needn't be a minimum. Rock salt and zinc blende have a quasi-random arrangement of their own. Two cells' levels are lined up by the mean electrostatic potential at their N atoms. There is no vibrational, surface or interface energy.", "known_errors": ["The checks against measurements give mean differences, for r²SCAN+rVV10 unless another method is named. Our marks were set beforehand. A value's is in brackets, and changes between compositions or stresses have to be within 50% of their size, with 80% going the right way.", "The lattice constant a, against AlScN and GaScN films: 0.8% off on 13 values (mark 1%); the changes are 31% off; 9 of 9 go the right way. This met our marks.", "The ratio c/a, against AlScN, AlBN, GaScN and ZnMgO films: 0.9% off on 20 values (mark 1.5%); the changes are 33% off; 12 of 12 go the right way. This met our marks.", "The HSE06 gap, against AlScN, AlBN, AlYN and ZnMgO films: 12% off on 13 values (mark 10%); the changes are 39% off; 7 of 8 go the right way. This missed our marks.", "The dopant's share past which rock salt is lower than wurtzite, against where it first appears in films: 33% off on 4 values (mark 25%). This missed our marks. It's 49% against 35 to 40% in AlScN, 37% against 58% in ZnMgO, and 19% against 30% in AlCrN.", "Other dopants weren't checked, nor the effects of vacancies or strain.", "VASP's r²SCAN+rVV10 differs by 1% on 7 energies (of 339 meV per formula unit on average).", "In undoped crystals, on 33 energies (of 350 meV per formula unit on average), the differences from the RPA are 3% for r²SCAN+rVV10, 5% for r²SCAN, 9% for PBEsol, 6% for LDA and 4% for HSE06.", "A doped cell's stress-free phases are searched twice, the second time harder. So a lower form may remain.", "Another quasi-random arrangement of the dopants changed 36 energies between phases by 5% on average, and 27 meV per formula unit at most."], "energy_over_the_wurtzite_phase_meV_per_formula_unit": {"layered hexagonal (held flat)": {"r²SCAN+rVV10": 221.8, "r²SCAN": 232.2, "PBEsol": 184.5, "LDA": 180.6, "HSE06": 219.0, "methods_agree_on_the_sign": "yes"}, "rock salt": {"r²SCAN+rVV10": 319.5, "r²SCAN": 360.7, "PBEsol": 219.5, "LDA": 204.0, "HSE06": 308.3, "methods_agree_on_the_sign": "yes"}, "zinc blende": {"r²SCAN+rVV10": 50.2, "r²SCAN": 50.7, "PBEsol": 47.1, "LDA": 47.8, "HSE06": 54.8, "methods_agree_on_the_sign": "yes"}}, "lowest_of_these": {"r²SCAN+rVV10": "wurtzite", "r²SCAN": "wurtzite", "PBEsol": "wurtzite", "LDA": "wurtzite", "HSE06": "wurtzite"}, "changes": {"from": "AlN, stress-free", "the layered hexagonal (held flat) phase's energy over the wurtzite phase's, in meV per formula unit": {"r²SCAN+rVV10": 4.4, "r²SCAN": 4.8, "PBEsol": -0.2, "LDA": -0.6, "HSE06": 3.1, "methods_agree_on_the_sign": "too close to tell"}, "the rock salt phase's energy over the wurtzite phase's, in meV per formula unit": {"r²SCAN+rVV10": 18.6, "r²SCAN": 18.5, "PBEsol": 10.8, "LDA": 10.0, "HSE06": 17.9, "methods_agree_on_the_sign": "yes"}, "the zinc blende phase's energy over the wurtzite phase's, in meV per formula unit": {"r²SCAN+rVV10": 2.3, "r²SCAN": 2.4, "PBEsol": 2.6, "LDA": 2.7, "HSE06": 2.5, "methods_agree_on_the_sign": "yes"}, "the wurtzite phase's gap, in eV": {"r²SCAN+rVV10": -1.49, "r²SCAN": -1.5, "PBEsol": -1.37, "LDA": -1.42, "HSE06": -1.44, "methods_agree_on_the_sign": "yes"}, "the wurtzite phase's last filled and first empty levels, in eV": {"HSE06": [1.52, 0.08]}}, "phases": {"wurtzite": {"search": "PET-MAD relaxed 171 starts, of which 171 kept this phase, and r²SCAN+rVV10 refined 18.", "r²SCAN+rVV10": {"a_A": 3.088, "c_A": 4.945, "c_over_a": 1.602, "mean_u": 0.3822, "least_and_most_buckling_of_a_column_A": [0.39, 0.69], "volume_per_cation_site_A3": 20.42, "by_element": {"Al": {"coordination": 4.0, "bond_A": 1.883, "bader_charge_e": 2.5}, "Si": {"coordination": 3.8, "bond_A": 1.756, "bader_charge_e": 3.15}, "N": {"coordination": 3.8, "bond_A": 1.862, "bader_charge_e": -2.48}}}, "r²SCAN": {"a_A": 3.091, "c_A": 4.953}, "PBEsol": {"a_A": 3.097, "c_A": 4.955}, "LDA": {"a_A": 3.073, "c_A": 4.917}, "gap_eV": {"r²SCAN+rVV10": 3.4, "r²SCAN": 3.4, "PBEsol": 2.74, "LDA": 3.0, "HSE06": 4.19}, "lowest_sites_found": [{"what": "cation vacancy", "bonded_sites": ["N", "N", "N", "N"], "nearest_dopant_A": 3.0, "nearest_vacancy_A": 5.3}, {"what": "cation vacancy", "bonded_sites": ["N", "N", "N", "N"], "nearest_dopant_A": 3.0, "nearest_vacancy_A": 5.3}]}, "layered hexagonal (held flat)": {"r²SCAN+rVV10": {"a_A": 3.261, "c_A": 4.134, "c_over_a": 1.268, "mean_u": 0.5, "least_and_most_buckling_of_a_column_A": [0.0, 0.0], "volume_per_cation_site_A3": 19.04, "by_element": {"Al": {"coordination": 4.6, "bond_A": 1.933, "bader_charge_e": 2.53}, "Si": {"coordination": 4.2, "bond_A": 1.812, "bader_charge_e": 3.16}, "N": {"coordination": 4.3, "bond_A": 1.914, "bader_charge_e": -2.5}}}, "r²SCAN": {"a_A": 3.264, "c_A": 4.141}, "PBEsol": {"a_A": 3.275, "c_A": 4.138}, "LDA": {"a_A": 3.251, "c_A": 4.098}, "gap_eV": {"r²SCAN+rVV10": 3.77, "r²SCAN": 3.78, "PBEsol": 3.1, "LDA": 3.32, "HSE06": 4.52}, "last_filled_and_first_empty_levels'_shifts_from_the_wurtzite_phase_eV": {"HSE06": [-0.13, 0.2]}}, "rock salt": {"search": "PET-MAD relaxed 171 starts, of which 171 kept this phase, and r²SCAN+rVV10 refined 18.", "r²SCAN+rVV10": {"a_A": 4.013, "volume_per_cation_site_A3": 16.16, "by_element": {"Al": {"coordination": 5.9, "bond_A": 2.008, "bader_charge_e": 2.54}, "Si": {"coordination": 5.7, "bond_A": 1.912, "bader_charge_e": 3.16}, "N": {"coordination": 5.6, "bond_A": 1.993, "bader_charge_e": -2.52}}}, "r²SCAN": {"a_A": 4.018}, "PBEsol": {"a_A": 4.024}, "LDA": {"a_A": 3.991}, "gap_eV": {"r²SCAN+rVV10": 4.73, "r²SCAN": 4.72, "PBEsol": 3.87, "LDA": 4.0, "HSE06": 5.39}, "last_filled_and_first_empty_levels'_shifts_from_the_wurtzite_phase_eV": {"HSE06": [-0.55, 0.65]}, "lowest_sites_found": [{"what": "cation vacancy", "bonded_sites": ["N", "N", "N", "N", "N", "N"], "nearest_dopant_A": 2.8, "nearest_vacancy_A": 7.0}, {"what": "cation vacancy", "bonded_sites": ["N", "N", "N", "N", "N", "N"], "nearest_dopant_A": 2.8, "nearest_vacancy_A": 7.0}]}, "zinc blende": {"search": "PET-MAD relaxed 171 starts, of which 171 kept this phase, and r²SCAN+rVV10 refined 9.", "r²SCAN+rVV10": {"a_A": 4.341, "volume_per_cation_site_A3": 20.45, "by_element": {"Al": {"coordination": 3.9, "bond_A": 1.884, "bader_charge_e": 2.49}, "Si": {"coordination": 3.9, "bond_A": 1.76, "bader_charge_e": 3.15}, "N": {"coordination": 3.8, "bond_A": 1.862, "bader_charge_e": -2.47}}}, "r²SCAN": {"a_A": 4.346}, "PBEsol": {"a_A": 4.352}, "LDA": {"a_A": 4.319}, "gap_eV": {"r²SCAN+rVV10": 2.36, "r²SCAN": 2.4, "PBEsol": 1.76, "LDA": 1.77, "HSE06": 3.04}, "last_filled_and_first_empty_levels'_shifts_from_the_wurtzite_phase_eV": {"HSE06": [-0.03, -1.19]}, "lowest_sites_found": [{"what": "cation vacancy", "bonded_sites": ["N", "N", "N", "N"], "nearest_dopant_A": 3.1, "nearest_vacancy_A": 8.1}, {"what": "cation vacancy", "bonded_sites": ["N", "N", "N", "N"], "nearest_dopant_A": 3.1, "nearest_vacancy_A": 8.1}]}}, "r²SCAN+rVV10_structure_of_the_wurtzite_phase": {"cell_A": [[9.263, 0.0, 0.0], [0.0, 10.696, 0.0], [0.0, 0.0, 9.891]], "fractional_positions": {"Al": "0.0008 0.9993 0.0000; 0.1662 0.2499 0.0017; 0.0001 0.1670 0.2539; 0.1680 0.4174 0.2535; 0.0051 0.9984 0.4999; 0.1675 0.2503 0.5001; 0.9997 0.1653 0.7496; 0.1624 0.4169 0.7481; 0.9979 0.4998 0.9980; 0.1659 0.7497 0.9908; 0.0004 0.6677 0.2556; 0.1682 0.9144 0.2554; 0.9966 0.5066 0.4967; 0.0018 0.6665 0.7436; 0.1677 0.9115 0.7448; 0.3324 0.9990 0.0011; 0.4993 0.2488 0.0009; 0.3357 0.1653 0.2525; 0.4999 0.4203 0.2592; 0.5019 0.2535 0.5020; 0.3317 0.1683 0.7507; 0.3315 0.4983 0.9991; 0.5026 0.7487 0.9984; 0.3297 0.6641 0.2554; 0.5003 0.9152 0.2519; 0.4927 0.7448 0.4967; 0.4987 0.9155 0.7485; 0.6666 0.9992 0.0006; 0.8335 0.2514 0.9994; 0.6657 0.1694 0.2521; 0.6664 0.0001 0.4997; 0.8341 0.2525 0.4985; 0.6679 0.1676 0.7511; 0.8293 0.4169 0.7466; 0.6686 0.5014 0.9931; 0.8324 0.7492 0.9974; 0.8326 0.9162 0.2528; 0.8348 0.7489 0.4959; 0.6657 0.6621 0.7462; 0.8329 0.9153 0.7486", "Si": "0.3293 0.0000 0.4993; 0.5049 0.4189 0.7508; 0.3383 0.5005 0.4950; 0.3327 0.6683 0.7495; 0.8374 0.4188 0.2575; 0.6687 0.6706 0.2578", "N": "0.9989 0.9996 0.1912; 0.1682 0.2500 0.1945; 0.0012 0.1670 0.4432; 0.1754 0.4220 0.4480; 0.0010 0.9979 0.6919; 0.1674 0.2508 0.6910; 0.9997 0.1671 0.9421; 0.1661 0.4165 0.9388; 0.9935 0.4952 0.1904; 0.1679 0.7489 0.1848; 0.9873 0.6633 0.4353; 0.1771 0.9358 0.4398; 0.9975 0.4987 0.6893; 0.1778 0.7423 0.7149; 0.9973 0.6651 0.9397; 0.1679 0.9188 0.9382; 0.3360 0.9988 0.1899; 0.5010 0.2536 0.1909; 0.3376 0.1591 0.4475; 0.4745 0.4088 0.4409; 0.3346 0.0020 0.6814; 0.4987 0.2606 0.6969; 0.3331 0.1659 0.9406; 0.4965 0.4150 0.9329; 0.3334 0.4997 0.1860; 0.5070 0.7437 0.1904; 0.3454 0.6479 0.4383; 0.4877 0.9215 0.4458; 0.3422 0.5034 0.6894; 0.4905 0.7448 0.6924; 0.3391 0.6624 0.9309; 0.4988 0.9157 0.9393; 0.6661 0.0013 0.1927; 0.8316 0.2606 0.1921; 0.6654 0.1676 0.4426; 0.8527 0.4069 0.4254; 0.6637 0.0004 0.6912; 0.8331 0.2493 0.6904; 0.6664 0.1666 0.9419; 0.8335 0.4155 0.9401; 0.6760 0.5060 0.1963; 0.8242 0.7467 0.1891; 0.6630 0.6941 0.4249; 0.8350 0.9211 0.4421; 0.6567 0.4948 0.7114; 0.8302 0.7490 0.6896; 0.6663 0.6677 0.9389; 0.8329 0.9167 0.9406"}}, "run_times": ["one phase's search with PET-MAD, and its r²SCAN+rVV10 relaxations in our DFT code, 6 runs (94 atoms): 497 to 1,614 s each on 8 vCPUs (AMD EPYC, Intel Xeon).", "one route's r²SCAN+rVV10 relaxations and elastic bands in our DFT code, with starts and steps from PET-MAD (94 atoms): 908 s on 8 vCPUs (Intel Xeon).", "r²SCAN+rVV10 single points in our DFT code, with a search for lower electronic states and Bader charges (94 atoms): 380 s on 8 vCPUs (Intel Xeon).", "the phases, bands and saddle relaxed again in r²SCAN, in our DFT code, with steps from PET-MAD (94 atoms): 411 s on 8 vCPUs (Intel Xeon).", "r²SCAN single points in our DFT code, with a search for lower electronic states (94 atoms): 274 s on 8 vCPUs (Intel Xeon).", "the phases, bands and saddle relaxed again in PBEsol, in our DFT code, with steps from PET-MAD (94 atoms): 252 s on 8 vCPUs (Intel Xeon).", "PBEsol single points in our DFT code, with a search for lower electronic states (94 atoms): 77 s on 8 vCPUs (Intel Xeon).", "the phases, bands and saddle relaxed again in LDA, in our DFT code, with steps from PET-MAD (94 atoms): 279 s on 8 vCPUs (AMD EPYC).", "LDA single points in our DFT code, with a search for lower electronic states (94 atoms): 50 s on 8 vCPUs (Intel Xeon).", "HSE06 single points in our DFT code, with a search for lower electronic states (94 atoms): 641 s on 16 vCPUs (Intel Xeon)."]}